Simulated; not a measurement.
{"formula": "AgSbF6", "space_group": "R-3", "property": "lattice thermal conductivity", "of": {"temperature_K": 300}, "method": {"name": "the phonons' Boltzmann equation with three-phonon, four-phonon and isotope scattering, and wave-like tunnelling between branches, on forces from r²SCAN", "program": "The DFT code, phono3py 4.13 and FourPhonon 1.3, with our own scripts for the force constants", "known_error": "In our tests near 300 K, some in PBEsol, crystals that were too anharmonic for this method or had imaginary modes came out at 0.3 to 4 times the measured value."}, "notes": ["The crystal is taken as perfectly ordered, and any mixing of its elements on one kind of site, as in a solid solution, would usually lower the conductivity, and greatly if their masses differ widely.", "Wavevectors q are in the reciprocal axes of the conventional cell.", "The values leave out spin–orbit coupling.", "The remaining notes are on the crystal's structure and ground state.", "r²SCAN puts Cu's and Ag's filled d levels too high, so such a compound's gap is typically 1 to 2 eV too narrow, and can close."], "caution": "Some of these results are doubtful; see the notes after them.", "values": {"conductivity_W_per_m_K": null}, "structure": {"cell": {"a": 5.275, "c": 15.747}, "sites": [["Ag", "3a", 0, 0, 0], ["Sb", "3b", 0, 0, 0.5], ["F", "18f", -0.0118, 0.2867, 0.5701]], "relaxed_in": "r²SCAN", "starting_structure": "a calculated one from the Alexandria database"}, "ground_state": {"method": "r²SCAN", "program": "dft", "energy_above_hull_meV_per_atom": 0, "magnetic_order": "none"}, "notes_on_the_results": {"notes": ["The conductivity isn't settled, since at 300 K the calculated widths of its phonons are on average 33.8% of their frequencies, counting none as over 100%, and we trust this perturbation theory only up to 8%. Without four-phonon scattering, whose calculated rates are unsure once they are so high, the mean width would be 10.3%. The fitted force constants give no imaginary phonon.", "The solution itself came to 0.72 W/(m K), as a mean over directions. That and the figures below may be far off, and count as no values. In our tests, crystals that were too anharmonic mostly came out at 0.4 to 0.9 times their measured conductivities, but CuI at 4 times. The force constants were fitted to the forces in 170 randomly displaced supercells, with Born charges found by perturbation theory with r²SCAN.", "By direction, the solution came to 0.70 W/(m K) in the plane of a and b, and 0.75 along c.", "The heat capacity is 2.19 MJ/(m³ K). In displacements as large as classical thermal motion's, the cubic forces are 19% of the harmonic ones. The strongest bonds set that figure, which says little of a loosely held atom. Over all the modes, most of which carry little heat, the phonons' widths are on average 33.8% of their frequencies, and would be 10.3% without four-phonon scattering. Four-phonon collisions make 59% of the scattering of those that carry the heat.", "Half of the heat is carried by phonons below 21 cm⁻¹, and nine tenths below 272, in a spectrum that reaches 677 and whose widest gap runs from 298 to 542. Half is carried by free paths of over 1.3 nm, in modes that hold 1.1% of the heat capacity. Half is carried by phonons that are faster than 1.8 km/s, and half by those that live longer than 0.77 ps. These medians follow whichever modes still carry the heat, so more scattering can raise them.", "By frequency, in steps of 100 cm⁻¹ from zero, the shares of the heat are 80, 7, 8, 0, 0 and 2%, with 3% above 600. By branch, counted from the lowest at each wavevector, the first 6 carry 29, 29, 13, 3, 2 and 2%, and the other 18 together 21%.", "These are the 8 modes with the largest shares of the heat on this mesh of 1,089 wavevectors, each with its number of equivalent wavevectors, its frequency, speed and lifetime, and their joint share: branch 2 at q = (1/11, 0, 0), ×6, 11 cm⁻¹, 2.5 km/s, 3.9 ps, 6.0%; branch 1 at q = (1/11, 0, 0), ×6, 6 cm⁻¹, 2.2 km/s, 4.8 ps, 5.4%; branch 3 at q = (1/11, 0, 0), ×6, 15 cm⁻¹, 2.6 km/s, 3.1 ps, 5.2%; branch 1 at q = (1/11, 0, 1/3), ×6, 5 cm⁻¹, 2.3 km/s, 3.0 ps, 3.5%; branch 2 at q = (0, 1/11, 1/3), ×6, 8 cm⁻¹, 1.9 km/s, 3.7 ps, 3.0%; branch 2 at q = (1/11, 0, 1/3), ×6, 16 cm⁻¹, 2.3 km/s, 1.5 ps, 1.7%; branch 1 at q = (2/11, −1/11, 1/3), ×6, 15 cm⁻¹, 2.4 km/s, 1.6 ps, 1.7%; branch 1 at q = (1/11, 1/11, 0), ×6, 9 cm⁻¹, 1.8 km/s, 2.8 ps, 1.7%. The modes nearest Γ also stand for the longer waves that the mesh misses, so their shares, and those of the lowest frequencies, depend on the mesh. The four-phonon rates are sampled at random, so the lifetime and share of a mode that is scattered mostly that way can be far off.", "It would be 49% higher without four-phonon scattering, the same with one isotope of each element, and the same by relaxation times. Tunnelling between modes gives 82% of it, or 0.59 W/(m K), which is left out of the shares of the heat above. Our own correction for the longest sound waves, which phono3py's mesh samples poorly, gives 2% of the conductivity. In grains of 100 nm, whose walls scatter every phonon, it is 0.72 W/(m K), or 100% as much. That includes 0.59 W/(m K) of tunnelling, which was calculated again with the walls' scattering added to the modes' widths. Of the heat in those grains, tunnelling aside, half is carried below 21 cm⁻¹ and nine tenths below 273, and the lowest three branches carry 70%. With tunnelling, the conductivity within such a grain is 0.70 W/(m K) along a, 0.70 along b and 0.75 along c. Tunnelling isn't calculated again for the mean values without four-phonon scattering and with one isotope of each element, but is held at 0.59 W/(m K).", "By the fitted force constants, the lowest optical mode at Γ is 76 cm⁻¹, with 100% of its kinetic energy on F; and the lowest mode of the waves that double the cell, at q = (0, 1/2, 1), is 17 cm⁻¹, moving the atoms mostly perpendicular to c, with 38% of its kinetic energy on Ag, 33% on Sb and 29% on F. Under 40 cm⁻¹ the fit can be off by tens of cm⁻¹, and can hide a weak instability. A mode can be low because its atoms are heavy, so these shares needn't show which atom is held most loosely.", "At 300 K its phonons are strongly damped. Heat then also shifts their frequencies, which is left out, and can change the value by a third or more.", "In its harmonic spectrum, by frozen waves, a mode at Γ or on the zone's boundary is too soft, beside the calculation's noise, to be sure of its frequency or that it's real."]}, "run_times": {"this_property": ["Drawing of randomly displaced supercells: 1 s on 4 vCPUs (AMD EPYC).", "r²SCAN single point, 172 runs: from 8 s (24 atoms, 2×2×2 k-mesh) to 34 s (40 atoms, 2×2×2 k-mesh) on 4 vCPUs (Intel Xeon), summing to 54 min.", "r²SCAN single point, 2 runs (40 atoms, 12 k-points): 13 to 25 s each on 16 vCPUs (Intel Xeon).", "r²SCAN DFPT permittivity and Born charges with their ground state (8 atoms, 5×5×5 k-mesh, further k-points of its own for the field's response): 21 s on 16 vCPUs (Intel Xeon).", "phono3py and FourPhonon, phonon Boltzmann transport with three-phonon scattering and randomly sampled four-phonon processes, after a fit of force constants to given forces (8 atoms, 1,089 three-phonon q-points): 2.6 min on 16 vCPUs (AMD EPYC).", "Together these used 4.6 vCPU-hours."]}}